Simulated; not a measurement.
{"material": "Bi(0001) on HfSi(111) (FeB structure)", "family": "metal films on silicides and a germanide", "design": {"metal": "Bi(0001)", "substrate": "HfSi(111)"}, "interface": "Bi(0001) on HfSi(111) (FeB structure)", "metal_structure": "α-arsenic", "model": "A clean film on a clean face, at 0 K. It is strained to a common cell with at least six of its atoms to a layer, and never to a smaller one or a multiple of that, even where the two lattices match, so it usually meets the face at many different sites. The work of adhesion is the work to part them, or twice the metal's surface energy if that is less. The contact angle follows from it by the Young–Dupré equation.", "method": "r²SCAN+rVV10 with PAW at 450 eV, in the DFT code. The learned potential PET-MAD searched for the face's reconstruction and the film's placing, and DFT relaxed the lowest that it found, with the ceramic's lower half held and the film's outer layers rigid. There is no dipole correction. The metal's surface energy is for the film's own strain, by r²SCAN+rVV10, with its own PAW datasets and a smooth cutoff centred on 330 eV. The crystal was strained in the plane as the film is, and its planes' spacing was relaxed. A slab of eight such planes, with one cell in the plane and so no room to reconstruct, was relaxed along its normal, and counted from that crystal. Left free, its planes had moved sideways by under 0.5 Å. With no strain that method gives 0.31 J/m², against 0.31 at 450 eV in the DFT code. Each material's crystal, the ceramic's surface energy and an insulator's band edges were calculated once beforehand, and aren't among this design's timed runs. The crystals and edges are from the DFT code, and a surface energy whose method isn't given above is from the DFT code.", "check_against_measurements": {"summary": "No measurement of wetting was found for these crystals, so the values are unchecked. On insulating oxides and halides, the same method's changes were 0.73 J/m² off, against 0.84 for predicting none.", "properties": {}}, "warnings": ["There is no spin–orbit coupling, which weakens the bonds of metallic bismuth, and lowers the conduction edge of a compound of lead or bismuth."], "caution": "Some of these results are doubtful; see the notes after them.", "work_of_adhesion_J_per_m2": 0.48, "work_to_part_J_per_m2": 0.88, "work_to_part_before_sides_relax_J_per_m2": 1.06, "work_to_part_by_PET_MAD_J_per_m2": 0.61, "given_back_as_sides_relax_J_per_m2": {"film": 0.14, "ceramic": 0.04}, "contact_angle_degrees": 0, "metal_surface_energy_J_per_m2": 0.24, "ceramic_surface_energy_mean_of_both_faces_J_per_m2": 2.16, "first_layer_above_highest_ceramic_atom_angstrom": 1.91, "first_layer_to_nearest_ceramic_atom": {"Bi–Si": {"least_angstrom": 2.94, "mean_angstrom": 3.22, "film_atoms": 6, "film_atoms_near_the_least": 4, "near_means_within_angstrom": 0.35}, "Bi–Hf": {"least_angstrom": 3.0, "mean_angstrom": 3.22, "film_atoms": 6, "film_atoms_near_the_least": 5, "near_means_within_angstrom": 0.35}}, "in_the_top_angstrom_of_a_cell_of_the_bare_face": "2 Si and 1 Hf", "area_angstrom2": 96.5, "film_principal_strains": [-0.0408, -0.0528], "angle_as_laid_between_film_shortest_in_plane_bond_and_face_shortest_repeat_degrees": 0.0, "k_mesh": [3, 2, 1], "crystals": ["HfSi is indexed in Pnma, with a = 6.851 Å, b = 3.763 Å, c = 5.215 Å, as DFT relaxed it. It started from the Crystallography Open Database's entry 1538648, which PET-MAD relaxed first.", "Bi is indexed in R-3m, with a = 4.521 Å, c = 12.034 Å, as DFT relaxed it. It started from the Crystallography Open Database's entry 9009658, which PET-MAD relaxed first."], "structure_relaxed_by_PET_MAD": {"cell_angstrom": [[-6.005, -6.171, 0.0], [9.629, -6.171, 0.0], [0.0, 0.0, 31.119]], "elements": ["Si", "Si", "Hf", "Hf", "Si", "Si", "Hf", "Hf", "Hf", "Hf", "Si", "Si", "Hf", "Hf", "Si", "Si", "Si", "Si", "Hf", "Hf", "Si", "Si", "Hf", "Hf", "Hf", "Hf", "Si", "Si", "Hf", "Hf", "Si", "Si", "Si", "Si", "Hf", "Hf", "Si", "Si", "Hf", "Hf", "Hf", "Hf", "Si", "Si", "Hf", "Hf", "Si", "Si", "Bi", "Bi", "Bi", "Bi", "Bi", "Bi", "Bi", "Bi", "Bi", "Bi", "Bi", "Bi", "Bi", "Bi", "Bi", "Bi", "Bi", "Bi", "Bi", "Bi", "Bi", "Bi", "Bi", "Bi", "Bi", "Bi", "Bi", "Bi", "Bi", "Bi", "Bi", "Bi", "Bi", "Bi", "Bi", "Bi"], "positions_angstrom": [[7.946, -6.635, 5.5], [0.129, -6.635, 5.5], [5.417, -6.134, 6.208], [-2.4, -6.134, 6.208], [5.058, -10.811, 6.098], [3.246, -4.64, 6.098], [-2.455, -2.816, 6.578], [-0.644, -8.987, 6.578], [0.598, -4.265, 6.808], [2.41, -10.435, 6.808], [4.524, -8.578, 6.83], [2.712, -2.407, 6.83], [2.326, -7.006, 7.178], [0.514, -0.835, 7.178], [7.59, -6.695, 7.841], [-0.227, -6.695, 7.841], [-1.606, -4.717, 8.232], [6.211, -4.717, 8.232], [-4.214, -4.425, 8.848], [3.603, -4.425, 8.848], [3.197, -9.064, 8.978], [1.386, -2.893, 8.978], [5.404, -7.248, 9.264], [-2.412, -7.248, 9.264], [-1.193, -2.421, 9.564], [0.621, -8.591, 9.575], [2.808, -6.824, 9.853], [-5.01, -6.823, 9.85], [0.615, -5.272, 9.968], [2.427, -11.438, 9.975], [-1.998, -4.952, 10.576], [5.828, -4.938, 10.601], [6.23, -9.184, 10.965], [4.441, -3.01, 10.994], [3.654, -8.851, 11.67], [1.864, -2.693, 11.635], [-0.334, -1.122, 11.922], [1.451, -7.271, 11.93], [-4.186, -5.462, 12.051], [3.63, -5.477, 12.037], [6.661, -6.882, 12.236], [-1.187, -6.862, 12.296], [0.981, -5.042, 12.726], [2.818, -11.221, 12.701], [-1.215, -3.565, 12.671], [0.606, -9.735, 12.768], [5.853, -9.247, 13.303], [3.998, -3.088, 13.322], [-0.683, -7.114, 15.336], [-3.672, -10.424, 15.481], [0.304, -11.977, 15.047], [4.96, -12.435, 15.082], [-2.564, -14.504, 14.932], [2.053, -15.656, 15.721], [-3.031, -7.894, 17.106], [-5.873, -11.244, 17.516], [-1.948, -12.326, 17.095], [2.573, -12.937, 16.914], [0.993, -9.369, 16.443], [-0.735, -16.139, 16.831], [-2.238, -5.732, 19.995], [-5.241, -8.817, 19.995], [-1.03, -9.846, 19.995], [3.18, -10.874, 19.995], [-4.033, -12.931, 19.995], [0.178, -13.96, 19.995], [-0.432, -7.446, 21.608], [-3.434, -10.532, 21.608], [0.776, -11.56, 21.608], [4.986, -12.588, 21.608], [-2.227, -14.645, 21.608], [1.984, -15.674, 21.608], [-2.836, -8.132, 24.006], [-5.839, -11.217, 24.006], [-1.628, -12.246, 24.006], [2.582, -13.274, 24.006], [1.374, -9.16, 24.006], [-0.421, -16.36, 24.006], [-2.238, -5.732, 25.619], [-5.241, -8.817, 25.619], [-1.03, -9.846, 25.619], [3.18, -10.874, 25.619], [-4.033, -12.931, 25.619], [0.178, -13.96, 25.619]]}, "structure_relaxed_by_DFT": {"cell_angstrom": [[-6.005, -6.171, 0.0], [9.629, -6.171, 0.0], [0.0, 0.0, 31.119]], "elements": ["Si", "Si", "Hf", "Hf", "Si", "Si", "Hf", "Hf", "Hf", "Hf", "Si", "Si", "Hf", "Hf", "Si", "Si", "Si", "Si", "Hf", "Hf", "Si", "Si", "Hf", "Hf", "Hf", "Hf", "Si", "Si", "Hf", "Hf", "Si", "Si", "Si", "Si", "Hf", "Hf", "Si", "Si", "Hf", "Hf", "Hf", "Hf", "Si", "Si", "Hf", "Hf", "Si", "Si", "Bi", "Bi", "Bi", "Bi", "Bi", "Bi", "Bi", "Bi", "Bi", "Bi", "Bi", "Bi", "Bi", "Bi", "Bi", "Bi", "Bi", "Bi", "Bi", "Bi", "Bi", "Bi", "Bi", "Bi", "Bi", "Bi", "Bi", "Bi", "Bi", "Bi", "Bi", "Bi", "Bi", "Bi", "Bi", "Bi"], "positions_angstrom": [[7.946, -6.635, 5.5], [0.129, -6.635, 5.5], [5.417, -6.134, 6.208], [-2.4, -6.134, 6.208], [5.058, -10.811, 6.098], [3.246, -4.64, 6.098], [-2.455, -2.816, 6.578], [-0.644, -8.987, 6.578], [0.598, -4.265, 6.808], [2.41, -10.435, 6.808], [4.524, -8.578, 6.83], [2.712, -2.407, 6.83], [2.326, -7.006, 7.178], [0.514, -0.835, 7.178], [7.59, -6.695, 7.841], [-0.227, -6.695, 7.841], [-1.606, -4.717, 8.232], [6.211, -4.717, 8.232], [-4.214, -4.425, 8.848], [3.603, -4.425, 8.848], [3.197, -9.064, 8.978], [1.386, -2.893, 8.978], [5.404, -7.248, 9.264], [-2.412, -7.248, 9.264], [-1.188, -2.433, 9.555], [0.636, -8.603, 9.565], [2.81, -6.819, 9.849], [-5.007, -6.819, 9.845], [0.605, -5.281, 9.95], [2.424, -11.442, 9.953], [-2.003, -4.983, 10.597], [5.83, -4.952, 10.616], [6.24, -9.188, 10.973], [4.442, -3.001, 10.977], [3.677, -8.837, 11.653], [1.857, -2.689, 11.608], [-0.355, -1.152, 11.954], [1.465, -7.302, 11.965], [-4.211, -5.476, 12.04], [3.618, -5.466, 12.024], [6.642, -6.885, 12.264], [-1.164, -6.878, 12.289], [0.985, -5.075, 12.7], [2.814, -11.259, 12.69], [-1.219, -3.582, 12.671], [0.592, -9.744, 12.779], [5.856, -9.278, 13.296], [3.99, -3.082, 13.303], [-0.79, -7.162, 15.328], [-3.796, -10.402, 15.347], [0.24, -11.984, 15.038], [4.914, -12.436, 15.065], [-2.613, -14.447, 14.809], [1.955, -15.712, 15.686], [-3.108, -7.937, 17.098], [-5.926, -11.27, 17.433], [-2.054, -12.287, 17.038], [2.525, -13.004, 16.879], [1.0, -9.374, 16.374], [-0.839, -16.122, 16.804], [-2.285, -5.716, 19.745], [-5.288, -8.801, 19.745], [-1.077, -9.829, 19.745], [3.133, -10.858, 19.745], [-4.08, -12.915, 19.745], [0.131, -13.943, 19.745], [-0.479, -7.43, 21.358], [-3.482, -10.515, 21.358], [0.729, -11.544, 21.358], [4.939, -12.572, 21.358], [-2.274, -14.629, 21.358], [1.937, -15.657, 21.358], [-2.883, -8.115, 23.756], [-5.886, -11.201, 23.756], [-1.675, -12.229, 23.756], [2.535, -13.258, 23.756], [1.327, -9.144, 23.756], [-0.468, -16.343, 23.756], [-2.285, -5.716, 25.369], [-5.288, -8.801, 25.369], [-1.077, -9.829, 25.369], [3.133, -10.858, 25.369], [-4.08, -12.915, 25.369], [0.131, -13.943, 25.369]]}, "work_of_adhesion_is_capped": "The calculated work to part is larger than the metal's own work of cohesion, so the work of adhesion is the latter. The work to part is the interface's, and a margin of under about 0.1 J/m² doesn't settle which would break first.", "notes_on_the_results": {"warnings": ["To fit the cell, the film's area is reduced by over 5%. The metal's surface energy is that strained film's. The comparison with measurements used unstrained ones, so it doesn't test this one.", "The work to part, the contact angle and any cap on the work of adhesion are the strained film's too. A thick film or a drop would shed the strain, and its values would need a less strained cell."]}, "run_times": ["search of a film's placings with PET-MAD (84 atoms): 73 s on 16 vCPUs (AMD EPYC).", "r²SCAN+rVV10 relaxation of a slab, 5 runs (36 to 84 atoms): 53 to 396 s each on 16 vCPUs (AMD EPYC).", "r²SCAN+rVV10 relaxation of a metal's crystal and slab, 4 runs (2 to 8 atoms): 14 to 92 s each on 16 vCPUs (AMD EPYC, Intel Xeon)."]}